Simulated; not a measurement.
{"formula": "CsKTl2F4", "space_group": "P2/m", "property": "refractive index and optical absorption", "method": {"name": "r²SCAN by independent particles, moved to HSE06's gap, without excitons, local fields, phonons or spin–orbit coupling", "program": "dft", "known_error": "In our tests on 54 crystals with direct gaps over 1.2 eV, it missed the refractive index measured below the gap by 3% on average, while Abbe numbers were about a quarter too high, and absorption near the edge was often only half the measured."}, "notes": ["If p, d or f levels of Tl form a band edge, spin–orbit coupling mixes them, which can brighten a weak or forbidden transition, though not one that parity forbids, and can shrink the spread between polarisations.", "The onsets share the error of HSE06's gap. In our tests on ten halides of Tl or Pb, HSE06 without spin–orbit coupling missed the measured gap by 0.3 eV on average, either way.", "In our tests on five halides of Tl or Pb, HSE06's gap with the coupling was 0.4 to 1.0 eV narrower than the measured one.", "Coordinates of k are in the reciprocal axes of the conventional cell.", "The remaining notes are on the crystal's structure and ground state.", "Without spin–orbit coupling, the gap in r²SCAN of a halide of Tl or Pb is typically about 10% too narrow.", "With spin–orbit coupling a gap in r²SCAN is usually too narrow, so it needn't be nearer the real one than the gap without."], "caution": "Some of these results are doubtful; see the notes after them.", "values": {"refractive_index_at_long_wavelengths": 1.75, "electronic_permittivity": 3.06, "refractive_index_at_589_nm": 1.79, "refractive_index_at_589_nm_by_polarisation": {"perpendicular to the ab plane": 1.77, "along b": 1.8, "along a": 1.8}, "birefringence_at_long_wavelengths": 0.027, "birefringence_at_589_nm": 0.037, "abbe_number": 26, "onset_of_direct_absorption_at_1_per_μm_eV": 4.22, "onset_above_band_gap_eV": 0.17, "onset_of_direct_absorption_at_10_per_μm_eV": 4.87, "direct_absorption_at_589_nm_per_μm": 0, "efficiency_of_an_ideal_solar_cell_0.5_μm_thick_by_direct_absorption_percent": 0.0}, "structure": {"cell": {"a": 6.884, "b": 3.971, "c": 6.93, "beta": 109.28}, "sites": [["Cs", "1a", 0, 0, 0], ["K", "1e", 0.5, 0.5, 0], ["Tl", "1f", 0, 0.5, 0.5], ["Tl", "1g", 0.5, 0, 0.5], ["F", "2m", 0.2648, 0, 0.7533], ["F", "2n", 0.2689, 0.5, 0.2565]], "relaxed_in": "r²SCAN", "starting_structure": "a calculated one from the Alexandria database"}, "ground_state": {"method": "r²SCAN", "program": "dft", "energy_above_hull_meV_per_atom": 55, "magnetic_order": "none"}, "notes_on_the_results": {"notes": ["Every transition is moved up by 0.70 eV, which makes the least direct gap 4.05 eV, as in HSE06. That is also its band gap.", "The transition across r²SCAN's least direct gap, at the zone-boundary point k = (0.5, 0.5, 0), is weak: its Kane energy 2|p|²/m is 0.49 eV, as a mean over polarisations. The first transition at that point whose mean Kane energy is 1 eV or more lies 0.64 eV higher.", "Some polarisation reaches 1 per μm at 4.07 eV, and at 4.58 eV all of them do, a spread of 0.51 eV. The first polarisation lies at 11° from a and the last along b, 90° apart.", "Up to 11 eV, the mean ε₂, smoothed by 0.1 eV, has peaks of 2.4 at 5.4 eV, 3.9 at 6.9 eV and 2.3 at 8.8 eV.", "Spin–orbit coupling, which is left out, narrows the least direct gap by 0.21 eV, and may move the onsets by as much."]}, "run_times": {"this_property": ["HSE06 single point with band energies (8 atoms, 45 k-points, bands at 7 k-points): 16 s on 16 vCPUs (Intel Xeon).", "r²SCAN single point with independent-particle optics (8 atoms, 96 k-points, 24-point k-mesh for the optics, 70 bands, k·p interpolation between the k-points): 26 s on 4 vCPUs (AMD EPYC).", "r²SCAN single point with independent-particle optics (8 atoms, 96 k-points, 1 k-point for the optics, 16 empty bands): 19 s on 4 vCPUs (Intel Xeon).", "Together these used 7.3 vCPU-minutes."]}}